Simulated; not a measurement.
{"formula": "YCu2ScTe4", "space_group": "P2/m", "property": "refractive index and optical absorption", "method": {"name": "r²SCAN+rVV10 by independent particles, moved to HSE06's gap, without excitons, local fields, phonons or spin–orbit coupling", "program": "dft", "known_error": "In our tests on 54 crystals with direct gaps over 1.2 eV, it missed the refractive index measured below the gap by 3% on average, while Abbe numbers were about a quarter too high, and absorption near the edge was often only half the measured."}, "notes": ["If p, d or f levels of Te form a band edge, spin–orbit coupling mixes them, which can brighten a weak or forbidden transition, though not one that parity forbids, and can shrink the spread between polarisations.", "The onsets share the error of HSE06's gap. In our tests on 80 compounds of Cu or Ag, HSE06 missed the measured gap by 0.35 eV on average, and was usually too narrow.", "The remaining notes are on the crystal's structure and ground state.", "r²SCAN+rVV10 puts Cu's and Ag's filled d levels too high, so such a compound's gap is typically 0.6 to 1.1 eV too narrow, and can close.", "With spin–orbit coupling a gap in r²SCAN+rVV10 is usually too narrow, so it needn't be nearer the real one than the gap without."], "caution": "Some of these results are doubtful; see the notes after them.", "values": {"refractive_index_at_long_wavelengths": 3.3, "electronic_permittivity": 10.9, "refractive_index_at_589_nm": 4.15, "refractive_index_at_589_nm_by_polarisation": {"at 17° from a": 3.72, "at 19° from c": 4.19, "along b": 4.57}, "birefringence_at_long_wavelengths": 0.126, "birefringence_at_589_nm": 0.849, "abbe_number": null, "onset_of_direct_absorption_at_1_per_μm_eV": 1.57, "onset_above_band_gap_eV": 0.84, "onset_of_direct_absorption_at_10_per_μm_eV": 1.82, "direct_absorption_at_589_nm_per_μm": 26, "efficiency_of_an_ideal_solar_cell_0.5_μm_thick_by_direct_absorption_percent": 12.4}, "structure": {"cell": {"a": 6.823, "b": 4.247, "c": 7.403, "beta": 92.5}, "sites": [["Y", "1a", 0, 0, 0], ["Cu", "2m", 0.3754, 0, 0.3522], ["Sc", "1f", 0, 0.5, 0.5], ["Te", "2m", 0.245, 0, 0.6725], ["Te", "2n", 0.2621, 0.5, 0.1811]], "relaxed_in": "r²SCAN+rVV10", "starting_structure": "a calculated one, made by putting other elements into a structure from the Materials Project or the Crystallography Open Database and relaxing it with the learned potential PET-OMat"}, "ground_state": {"method": "r²SCAN+rVV10", "program": "dft", "energy_above_hull_meV_per_atom": 29, "magnetic_order": "none"}, "notes_on_the_results": {"notes": ["Every transition is moved up by 0.42 eV, which makes the least direct gap 1.15 eV, as in HSE06. The band gap in HSE06 is 0.73 eV, and without phonons nothing is absorbed between the two.", "The transition across r²SCAN+rVV10's least direct gap, at Γ, is weak: its Kane energy 2|p|²/m is 0.16 eV, as a mean over polarisations. The first transition at that point whose mean Kane energy is 1 eV or more lies 0.42 eV higher.", "Direct absorption that is under 1 per μm, but can still matter in a thick piece, begins at the least direct gap of 1.15 eV.", "Some polarisation reaches 1 per μm at 1.39 eV, and at 1.75 eV all of them do, a spread of 0.36 eV. The first polarisation lies at 23° from a and the last along b, 90° apart.", "Up to 8 eV, the mean ε₂, smoothed by 0.1 eV, has peaks of 12 at 2.3 eV and 12 at 3.8 eV.", "Light of 589 nm lies above the direct gap, so the index there is the real part of a complex one, which we haven't tested and which can change fast with the wavelength. The mean index doesn't rise from 656 nm to 486, where it is 4.38 and 3.21, so it has no Abbe number.", "Sunlight (AM1.5G) offers 58.9 mA/cm² above the band gap of 0.73 eV, of which a film 500 nm thick on a mirror, with no reflection at its front, absorbs 30.9 by direct transitions. With only the radiative loss of a perfect absorber with that gap, a film's efficiency would be 12.4%. With so indirect a gap a real film also absorbs with a phonon's help, as silicon does, and could be far more efficient.", "Spin–orbit coupling, which is left out, narrows the least direct gap by 0.24 eV, and may move the onsets by as much. A solar cell's efficiency could be far from this one."]}, "run_times": {"this_property": ["HSE06 single point (8 atoms, 64 k-points): 15 s on 16 vCPUs (AMD EPYC).", "HSE06 single point (8 atoms, 64 k-points): 42 s on 16 vCPUs (AMD EPYC).", "r²SCAN+rVV10 single point with independent-particle optics (8 atoms, 150 k-points, 75-point k-mesh for the optics, 111 bands, k·p interpolation between the k-points): 60 s on 4 vCPUs (AMD EPYC).", "r²SCAN+rVV10 single point with independent-particle optics (8 atoms, 150 k-points, 1 k-point for the optics, 23 empty bands): 31 s on 4 vCPUs (AMD EPYC).", "Together these used 21 vCPU-minutes."]}}